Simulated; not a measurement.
{"formula": "Al2S2IBr", "space_group": "Cm", "property": "electric field gradients and quadrupole couplings", "method": {"name": "r²SCAN+rVV10", "program": "dft", "known_error": "In our tests on 74 crystals, 83 quadrupole couplings of various elements lay typically 10% from the measured ones, and within 25% four times in five, though small ones can be far off."}, "notes": ["The gradients are for atoms at rest. Vzz is the tensor's principal value of largest size. A coupling is the size of eQVzz/h, for the isotope's tabulated quadrupole moment Q (Stone, IAEA, INDC(NDS)-0833, 2021). A site's number counts its element's sites in the structure's order.", "Spin–orbit coupling is left out, which can move the gradients at and beside I. In our tests it moved some heavy elements' by next to nothing, and Bi's in Bi₂Se₃ by over half.", "The remaining notes are on the crystal's structure and ground state.", "The gap in r²SCAN+rVV10 is typically 20 to 30% too narrow, by our tests."], "caution": "Some of these results are doubtful; see the notes after them.", "values": {"sites": {"Al1": {"Vzz_1e21_V_per_m2": -1.56, "asymmetry": 0.98, "isotope": "27Al", "quadrupole_coupling_size_MHz": 5.55, "highest_NQR_line_MHz": 1.47}, "Al2": {"Vzz_1e21_V_per_m2": 1.37, "asymmetry": 0.93, "isotope": "27Al", "quadrupole_coupling_size_MHz": 4.86, "highest_NQR_line_MHz": 1.3}, "S1": {"Vzz_1e21_V_per_m2": 4.25, "asymmetry": 0.98, "isotope": "33S", "quadrupole_coupling_size_MHz": 7.12, "highest_NQR_line_MHz": 4.09}, "S2": {"Vzz_1e21_V_per_m2": -4.38, "asymmetry": 0.88, "isotope": "33S", "quadrupole_coupling_size_MHz": 7.36, "highest_NQR_line_MHz": 4.13}, "I": {"Vzz_1e21_V_per_m2": 52.5, "asymmetry": 0.34, "isotope": "127I", "quadrupole_coupling_size_MHz": 874, "highest_NQR_line_MHz": 257}, "Br": {"Vzz_1e21_V_per_m2": 31.9, "asymmetry": 0.2, "Vzz_axis": "towards a neighbouring Al", "isotope": "79Br", "quadrupole_coupling_size_MHz": 238, "highest_NQR_line_MHz": 120}}}, "structure": {"cell": {"a": 14.27, "b": 3.761, "c": 6.837, "beta": 112.67}, "sites": [["Al", "2a", 0, 0, 0], ["Al", "2a", 0.3523, 0, 0.0949], ["S", "2a", 0.5274, 0, 0.21], ["S", "2a", 0.824, 0, 0.8848], ["I", "2a", 0.2831, 0, 0.3744], ["Br", "2a", 0.0667, 0, 0.7498]], "relaxed_in": "r²SCAN+rVV10", "starting_structure": "a calculated one from the Open Quantum Materials Database"}, "ground_state": {"method": "r²SCAN+rVV10", "program": "dft", "energy_above_hull_meV_per_atom": 35, "magnetic_order": "none"}, "notes_on_the_results": {"notes": ["By Löwdin's projections, Br's p orbital along the axis of Vzz holds 1.60 electrons, and the two across it 1.89 each on average. These counts move charge from anions to cations, so they compare only between sites with like neighbours, and to about 0.03 electron. In our tests such counts followed large changes of a gradient, but not always those of about 10%.", "Where the asymmetry is near 1, Vzz's sign and axis say little."]}, "run_times": {"this_property": ["r²SCAN+rVV10 single point with electric field gradients (6 atoms, 240 k-points): 23 s on 4 vCPUs (Intel Xeon).", "r²SCAN+rVV10 single point (6 atoms, 240 k-points): 34 s on 4 vCPUs (Intel Xeon).", "Together these used 3.8 vCPU-minutes."]}}